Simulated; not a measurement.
{"formula": "WAlGe", "space_group": "P3_212", "property": "relaxed structure and formation energy", "method": {"name": "r²SCAN", "program": "our DFT code", "known_error": "On alloys and other crystals with few anions or none in our tests, it missed measured formation enthalpies by 0.05 eV per atom and volumes by 1.5% on average. Its competing phases and elements may have used any of our builds. Put on one zero, their energies agreed within 0.13 meV per atom in nine of ten, but about one magnetic run in fifty ended in another state."}, "notes": ["A learned potential took the relaxation's first steps, and DFT finished it. No distortion of lower symmetry was looked for, except any that an order of spins or orbitals brings, so the crystal may be unstable against one.", "The values with spin–orbit coupling rest on a further run, with no atom moved. All the others leave it out. In our tests on six compounds, our DFT code and VASP differed by 0.01 eV per atom on average in the coupling's effect on the formation energy.", "The hull is built from a list of measured and predicted phases of these elements, in the same method. Most of those were relaxed by a learned potential and then loosely by DFT, which in a few left the potential's cell as it was.", "In our tests the cohesive energies of 22 transition metals missed by 0.4 eV per atom on average, and a compound carries its elements' errors in proportion.", "The states at the Fermi level are averaged over about 0.1 eV.", "The formation energy is relative to bcc W, fcc Al and diamond Ge.", "Our list of phases has no other structure of this formula, so none was compared."], "values": {"formation_energy_eV_per_atom": -0.076, "energy_above_hull_meV_per_atom": 20, "cohesive_energy_eV_per_atom": 5.22, "band_gap_eV": 0.0, "states_at_fermi_level_per_eV_per_atom": 0.58, "unenhanced_sommerfeld_coefficient_mJ_per_K2_per_mol_of_atoms": 1.38, "density_g_per_cm3": 10.53, "volume_Å3_per_atom": 14.9, "magnetic_order": "none", "formation_energy_with_spin_orbit_eV_per_atom": -0.06, "band_gap_with_spin_orbit_eV": 0.0, "states_at_fermi_level_with_spin_orbit_per_eV_per_atom": 0.55, "dimensions_of_bonding": 3, "is_polar": false, "nearest_neighbours_Å": {"Al–Ge": 2.61, "W–Ge": 2.63}, "neighbours": {"W": "5 Ge (2 at 2.63, 2 at 2.77 and 1 at 2.80 Å), 5 Al (2 at 2.63, 2 at 2.76 and 1 at 2.82 Å) and 4 W (2 at 3.24 and 2 at 3.32 Å)", "Al": "5 Ge (2 at 2.61, 1 at 2.72 and 2 at 2.81 Å) and 5 W (2 at 2.63, 2 at 2.76 and 1 at 2.82 Å)", "Ge": "5 Al (2 at 2.61, 1 at 2.72 and 2 at 2.81 Å) and 5 W (2 at 2.63, 2 at 2.77 and 1 at 2.80 Å)"}, "shortest_distances_of_other_pairs_Å": {"Ge–Ge": 3.21, "Al–Al": 3.27}, "lowest_mixture_of_other_formulas": [{"formula": "W3Al8", "space_group": "C2/m", "share_of_atoms": 0.349, "formation_energy_eV_per_atom": -0.2, "structure_is_by_analogy": true}, {"formula": "Ge", "share_of_atoms": 0.333}, {"formula": "W3Al", "space_group": "Pm-3n", "share_of_atoms": 0.318, "formation_energy_eV_per_atom": -0.082, "structure_is_by_analogy": true}], "energy_above_that_mixture_meV_per_atom": 20}, "structure": {"cell": {"a": 4.817, "c": 6.675}, "sites": [["W", "3a", 0.163, 0.837, "2/3"], ["Al", "3a", 0.5006, 0.4994, "2/3"], ["Ge", "3a", 0.827, 0.173, "2/3"]], "relaxed_in": "r²SCAN", "before_relaxation": {"source": "a calculated one, made by putting other elements into a structure from the Materials Project or the Crystallography Open Database and relaxing it with the learned potential PET-OMat", "space_group": "P3_212", "cell": {"a": 4.85, "c": 6.725}, "sites": [["W", "3a", 0.1611, 0.8389, "2/3"], ["Al", "3a", 0.4984, 0.5016, "2/3"], ["Ge", "3a", 0.8269, 0.1731, "2/3"]]}}, "notes_on_the_results": {"notes": ["The relaxed crystal is itself among the listed phases, one built by analogy with a form of MoAlGe.", "No lower state came from starting with parallel or opposed spins."]}, "run_times": {"relaxation_and_ground_state": ["Our DFT code, r²SCAN single point, 9 runs (9 atoms): from 6 s (324 k-points, light settings) to 34 s (294 k-points, spin-polarised, light settings) on 4 vCPUs, summing to 2.1 min.", "Our DFT code, r²SCAN single point, 3 runs (18 atoms, spin-polarised, light settings): from 8 s (147 k-points) to 26 s (162 k-points) on 16 vCPUs, summing to 47 s.", "Our DFT code, r²SCAN single point (18 atoms, 192 k-points, spin-polarised, light settings): 4 s on one H100 GPU.", "Our DFT code, r²SCAN relaxation (9 atoms, 294 k-points, 6 steps): 13 s on 4 vCPUs (Intel Xeon 6975P-C).", "Our DFT code, r²SCAN single point with band energies (9 atoms, 384 k-points, bands at 185 k-points): 29 s on 4 vCPUs (Intel Xeon 6975P-C).", "Our DFT code, r²SCAN single point with density of states (9 atoms, 180 k-points, 1,440-point k-mesh for the density of states): 56 s on 4 vCPUs (AMD EPYC 7R13).", "Our DFT code, r²SCAN+SOC single point with density of states (9 atoms, 180 k-points, 1,440-point k-mesh for the density of states): 50 s on 16 vCPUs (Intel Xeon).", "Together these used 41 vCPU-minutes and 4 s of an H100."]}}